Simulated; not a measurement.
{"formula": "NaCo(SO4)F·2H2O", "space_group": "P2_1/m", "property": "Bader charges", "method": {"name": "r²SCAN+U (U = 2.3 eV on Co), with Bader's analysis of the density", "program": "our DFT code", "known_error": "In our tests on over 100 crystals, our DFT code's and VASP's mean charges of an element differed by 0.01 e in the median, and by about 0.3 e at most, in perchlorates, where our DFT code's match a calculation with all the electrons."}, "notes": ["Sites are numbered by element in the order of the structure's list, and are given only where an element's atoms differ by 0.05 e or more.", "A Bader charge is not an oxidation state: in a salt it's usually smaller, and in an alloy it also counts how the atoms share the space.", "Our own script averages the atoms' charges, and gives any maximum of the density on a bond between two like atoms of a non-metal or metalloid to those atoms.", "The remaining notes are on the crystal's structure and ground state.", "In our tests on oxides, the gap in r²SCAN with a U missed measured ones by 0.5 eV on average, and was about as often too wide as too narrow.", "r²SCAN+U can choose the wrong magnetic order, or give one to a crystal that really has none."], "structure": {"cell": {"a": 5.695, "b": 7.279, "c": 7.184, "beta": 113.67}, "sites": [["Na", "2e", 0.3763, 0.25, 0.805], ["Co", "2a", 0, 0, 0], ["H", "4f", 0.2974, 0.5904, 0.3777], ["H", "4f", 0.4244, 0.0715, 0.3065], ["S", "2e", 0.8522, 0.25, 0.3058], ["O", "2e", 0.1159, 0.25, 0.4557], ["O", "2e", 0.6688, 0.25, 0.4093], ["O", "4f", 0.2067, 0.5838, 0.8266], ["O", "4f", 0.3319, 0.5449, 0.2634], ["F", "2e", 0.1423, 0.25, 0.9887]], "relaxed_in": "r²SCAN+U (U = 2.3 eV on Co)", "starting_structure": "a measured one, of the deuterated compound, from the Crystallography Open Database"}, "values": {"mean_charges_e": {"Na": 0.91, "Co": 1.5, "H": 0.64, "S": 4.06, "O": -1.37, "F": -0.8}, "charges_of_unlike_sites_e": {"O1": -1.44, "O2": -1.42, "O3": -1.43, "O4": -1.25}, "mean_basin_volumes_Å3": {"Na": 8.7, "Co": 9.2, "H": 1.8, "S": 3.5, "O": 15.6, "F": 14.2}}, "ground_state": {"method": "r²SCAN+U", "program": "our DFT code", "energy_above_hull_meV_per_atom": 0, "magnetic_order": "antiferromagnetic"}, "run_times": {"this_property": ["Our DFT code, r²SCAN+U single point with Bader charges (56 atoms, 72 k-points, spin-polarised): 86 s on 16 vCPUs (AMD EPYC)."]}}